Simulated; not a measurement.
{"formula": "CsBr2F", "space_group": "P4/mmm", "property": "refractive index and optical absorption", "method": {"name": "r²SCAN+rVV10 by independent particles, moved to HSE06's gap, without excitons, local fields, phonons or spin–orbit coupling", "program": "dft", "known_error": "In our tests on 54 crystals with direct gaps over 1.2 eV, it missed the refractive index measured below the gap by 3% on average, while Abbe numbers were about a quarter too high, and absorption near the edge was often only half the measured."}, "notes": ["Local fields, which are strong in a molecule or a molecular ion, would lower the index most along its bonds, and can halve the birefringence.", "The onsets share the error of HSE06's gap. In our tests on 150 semiconductors to which it gave 1 to 4 eV, HSE06 missed the measured gap by 0.3 eV on average, and was up to about 1 eV too narrow in ionic ones.", "The remaining notes are on the crystal's structure and ground state.", "The gap of a halide in r²SCAN+rVV10 is typically 25 to 35% too narrow, by our tests."], "caution": "Some of these results are doubtful; see the notes after them.", "values": {"refractive_index_at_long_wavelengths": 1.82, "electronic_permittivity": 3.44, "refractive_index_at_589_nm": 1.89, "refractive_index_at_589_nm_by_polarisation": {"across c": 1.58, "along c": 2.52}, "birefringence_at_long_wavelengths": 0.766, "birefringence_at_589_nm": 0.937, "abbe_number": 14, "onset_of_direct_absorption_at_1_per_μm_eV": 4.0, "onset_above_band_gap_eV": 0.92, "onset_of_direct_absorption_at_10_per_μm_eV": 4.08, "direct_absorption_at_589_nm_per_μm": 0, "efficiency_of_an_ideal_solar_cell_0.5_μm_thick_by_direct_absorption_percent": 0.2}, "structure": {"cell": {"a": 4.199, "c": 7.296}, "sites": [["Cs", "1a", 0, 0, 0], ["Br", "2h", 0.5, 0.5, 0.3378], ["F", "1c", 0.5, 0.5, 0]], "relaxed_in": "r²SCAN+rVV10", "starting_structure": "a calculated one from the Materials Project"}, "ground_state": {"method": "r²SCAN+rVV10", "program": "dft", "energy_above_hull_meV_per_atom": 11, "magnetic_order": "none"}, "notes_on_the_results": {"notes": ["Every transition is moved up by 0.98 eV, which makes the least direct gap 3.16 eV, as in HSE06. The band gap in HSE06 is 3.08 eV, and without phonons nothing is absorbed between the two.", "The transition across r²SCAN+rVV10's least direct gap, at Z, is weak: its Kane energy 2|p|²/m is 0.02 eV, as a mean over polarisations (0.04 across c and 0.00 along c). That is summed over the 2 transitions within about 0.03 eV of the lowest. The first transition at that point whose mean Kane energy is 1 eV or more lies 0.85 eV higher.", "Direct absorption that is under 1 per μm, but can still matter in a thick piece, begins at the least direct gap of 3.16 eV.", "Some polarisation reaches 1 per μm at 3.98 eV, and at 5.06 eV all of them do, a spread of 1.08 eV. By axis, it is first reached at 5.06 eV across c and 3.98 eV along c.", "Up to 10 eV, the mean ε₂, smoothed, has peaks of 11 at 4.3 eV, 3.8 at 8.7 eV and 2.8 at 9.6 eV.", "The mean indices, the absorption, its onsets and the efficiency are from n and k averaged over the three principal polarisations, whose permittivities are the eigenvalues of the complex tensor. The electronic permittivity is the mean of those eigenvalues in the static limit, and so needn't be the mean index squared.", "Sunlight (AM1.5G) offers 1.5 mA/cm² above the band gap of 3.08 eV, of which a film 500 nm thick on a mirror, with no reflection at its front, absorbs 0.1 by direct transitions. With only the radiative loss of a perfect absorber with that gap, a film's efficiency would be 0.2%.", "Spin–orbit coupling, which is left out, narrows the band gap by 0.09 eV, and may move the onsets by as much."]}, "run_times": {"this_property": ["HSE06 single point with band energies (4 atoms, 64 k-points, bands at 1 k-point): 6 s on 16 vCPUs (AMD EPYC).", "r²SCAN+rVV10 single point with independent-particle optics, 2 runs (4 atoms, 128 k-points): 7 s (1 k-point for the optics, 9 empty bands) and 26 s (23 empty bands) on 4 vCPUs (AMD EPYC).", "Together these used 3.8 vCPU-minutes."]}}